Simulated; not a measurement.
{"formula": "Ni3(PO4)2", "space_group": "P2_1/c", "property": "relaxed structure and formation energy", "method": {"name": "r²SCAN+U (U = 2.4 eV on Ni)", "program": "dft", "known_error": "On oxides and halides with a U in our tests, it missed measured formation enthalpies by 0.03 eV per atom and volumes by 1% on average. Its competing phases and elements may have used any of our builds. Put on one zero, their energies agreed within 0.13 meV per atom in nine of ten, but about one magnetic run in fifty ended in another state."}, "notes": ["A learned potential took the relaxation's first steps, and DFT finished it. No distortion of lower symmetry was looked for, except any that an order of spins or orbitals brings, so the crystal may be unstable against one.", "The hull is built from a list of measured and predicted phases of these elements, in the same method. Most of those were relaxed by a learned potential and then loosely by DFT, which in a few left the potential's cell as it was.", "The energies of the metals with a U, and of O₂, F₂ and Cl₂, each have a shift that is fitted to measured formation enthalpies.", "A label such as Ni1 counts that element's sites, in the structure's order.", "The formation energy is relative to Ni's fitted energy, black P (measured enthalpies usually start from red P or else from white P, which lies higher) and O₂'s fitted energy.", "In our tests on oxides of divalent Mn or Ni, the gap in r²SCAN with a U was mostly too narrow, by up to 1.8 eV.", "r²SCAN+U can choose the wrong magnetic order, or give one to a crystal that really has none."], "caution": "Some of these results are doubtful; see the notes after them.", "structure": {"cell": {"a": 5.833, "b": 4.705, "c": 10.119, "beta": 91.07}, "sites": [["Ni", "2a", 0, 0, 0], ["Ni", "4e", 0.2575, 0.0133, 0.7261], ["P", "4e", 0.249, 0.578, 0.9052], ["O", "4e", 0.0341, 0.7345, 0.838], ["O", "4e", 0.2325, 0.2452, 0.3986], ["O", "4e", 0.2437, 0.6922, 0.0478], ["O", "4e", 0.4489, 0.7003, 0.8269]], "relaxed_in": "r²SCAN+U (U = 2.4 eV on Ni)", "before_relaxation": {"source": "a measured one from the Crystallography Open Database", "space_group": "P2_1/c", "cell": {"a": 5.831, "b": 4.698, "c": 10.108, "beta": 91.12}, "sites": [["Ni", "2a", 0, 0, 0], ["Ni", "4e", 0.259, 0.013, 0.727], ["P", "4e", 0.244, 0.577, 0.906], ["O", "4e", 0.031, 0.735, 0.839], ["O", "4e", 0.23, 0.232, 0.396], ["O", "4e", 0.248, 0.704, 0.045], ["O", "4e", 0.45, 0.695, 0.827]]}}, "values": {"formation_energy_eV_per_atom": -1.997, "energy_above_hull_meV_per_atom": 0, "band_gap_eV": 3.91, "gap_is_direct": false, "least_direct_gap_eV": 4.06, "density_g_per_cm3": 4.38, "volume_Å3_per_atom": 10.68, "magnetic_order": "ferrimagnetic", "kind_of_order_is_decided_in_this_method": false, "net_moment_μB_per_formula_unit": 2.0, "dimensions_of_bonding": 3, "is_polar": false, "nearest_neighbours_Å": {"P–O": 1.53, "Ni–O": 2.01}, "neighbours": {"Ni1 and Ni2": "6 O at 2.01 to 2.18 Å [NiO₆ octahedron, angles 69 to 113°]", "P": "4 O (2 at 1.53, 1 at 1.54 and 1 at 1.60 Å)", "O1": "1 P at 1.60 Å and 3 Ni (1 at 2.07, 1 at 2.09 and 1 at 2.18 Å)", "O2, O3 and O4": "1 P at 1.53 to 1.54 Å and 2 Ni at 2.01 to 2.10 Å"}, "shortest_distances_of_other_pairs_Å": {"Ni–Ni": 3.18}, "lowest_mixture_of_other_formulas": [{"formula": "Ni2P2O7", "space_group": "P2_1/c", "share_of_atoms": 0.846, "formation_energy_eV_per_atom": -2.1, "structure_is_from": "the Materials Project"}, {"formula": "NiO", "space_group": "Fm-3m", "share_of_atoms": 0.154, "formation_energy_eV_per_atom": -1.234, "structure_is_from": "the Materials Project"}], "energy_above_that_mixture_meV_per_atom": -31}, "measured": ["Measured at an unlisted temperature: a = 5.831 Å, b = 4.698 Å, c = 10.108 Å and β = 91.12° (Nord and Stefanidis, Physics and Chemistry of Minerals, 1983; COD 9005770). The relaxed volume is 0.3% larger. In the measured cell, the relaxed fractional coordinates put every atom within 0.07 Å of its measured place.", "The measured magnetic order is antiferromagnetic, at low temperature (quoted by Bera et al., arXiv:1605.08210, 2016).", "The measured Néel temperature is about 17.1 K (quoted by Bera et al., arXiv:1605.08210, 2016).", "A real order can be non-collinear, or repeat over a longer distance than any of the few arrangements that are calculated.", "Measured: band gap 4.74 eV (powder, diffuse reflectance).", "Measured: volume 10.65 Å³/atom (diffraction)."], "notes_on_the_results": {"notes": ["Through its 6 O, Ni1 shares edges with 2 Ni and 2 P, and corners with 4 Ni (Ni–O–Ni 117 to 123°) and 2 P. Through its 6 O, Ni2 shares edges with 1 Ni and 1 P, and corners with 6 Ni (Ni–O–Ni 117 to 129°) and 4 P. Through its 4 O, P shares edges with 2 Ni, and corners with 5 Ni.", "Another structure of this formula, one built by analogy with a form of Ni₃As₂O₈, in space group Cmce, lies 24 meV per atom above the crystal.", "The relaxed crystal is itself among the listed phases, one from the Materials Project, and the Materials Project or the COD lists a sample in its space group.", "The magnetic order is undecided, since the lowest states are too close to rank with confidence.", "The gap depends on the order: in r²SCAN+U and on the same k-points, another state, with opposed spins and no net moment, has a gap that is 0.06 eV wider.", "Occupations of the d shells' natural orbitals, out of 1 for each spin, with U = 2.4 eV on Ni: Ni1, majority 1.00 × 5 and minority 1.00 × 2, 0.99, 0.15, 0.12; Ni2, majority 1.00 × 5 and minority 1.00 × 3, 0.12 × 2.", "The band gap runs from the top of the valence bands at Γ in the majority spin to the bottom of the conduction bands at a point near k = (0.5, 0.42, −0.06) in the other. The least direct gap within one spin lies at the zone-boundary point k = (0.5, 0, 0). Here k is in the reciprocal axes of the conventional cell."]}, "run_times": {"relaxation_and_ground_state": ["The learned potential PET-OMat, first guess at the structure, which DFT may not use (26 atoms): 12 s on 4 vCPUs (AMD EPYC).", "r²SCAN+U single point, 7 runs: from 11 s (26 atoms, 36 k-points, light settings) to 4.2 min (26 atoms, 144 k-points, spin-polarised) on 4 vCPUs, summing to 11 min.", "r²SCAN+U single point, 18 runs (spin-polarised, light settings): from 5 s to 15 s (both of those: 26 atoms, 36 k-points) on 16 vCPUs (AMD EPYC), summing to 3.2 min.", "r²SCAN+U relaxation (26 atoms, 36 k-points, spin-polarised, 5 steps): 30 s on 4 vCPUs (AMD EPYC 9R45).", "r²SCAN+U single point with band energies, 3 runs (26 atoms, 144 k-points, spin-polarised): from 1.7 min (bands at 10 k-points) to 5.3 min (bands at 94 k-points) on 4 vCPUs (Intel Xeon 6975P-C), summing to 9.5 min.", "Together these used 2.2 vCPU-hours."]}}